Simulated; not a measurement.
{"formula": "Y3CuO6", "space_group": "P-1", "property": "point defect", "of": {"defect": "O vacancy", "site": ["O", "2i", 0.4798, 0.7428, 0.9788]}, "method": {"name": "HSE06 supercell at one k-point, with the atoms held where r²SCAN left them after a search in PBEsol, and corrected for its size", "program": "VASP 6.6.1, with our DFT code for the band gap and the permittivities, and pydefect 0.10.1 for the correction", "known_error": "Seven anion vacancies' levels were 0.5 eV from measured ones on average."}, "notes": ["The remaining notes are on the crystal's structure and ground state.", "In our tests on oxides and fluorides of Cu or Ag that is beyond divalent, the gap in r²SCAN was typically 45 to 65% narrower than HSE06's, which may itself be too wide."], "caution": "Some of these results are doubtful; see the notes after them.", "values": {"host_band_gap_eV": 2.26, "stable_charges": [2, 1, 0], "further_charges_may_be_stable": true, "transition_levels": [{"charges": "+2/+1", "above_valence_band_eV": 0.99, "below_conduction_band_eV": 1.27}, {"charges": "+1/0", "above_valence_band_eV": null, "below_conduction_band_eV": null}]}, "structure": {"cell": {"a": 3.579, "b": 5.394, "c": 6.826, "alpha": 91.11, "beta": 102.29, "gamma": 91.53}, "sites": [["Y", "1a", 0, 0, 0], ["Y", "2i", 0.3908, 0.468, 0.73], ["Cu", "1b", 0, 0, 0.5], ["O", "2i", 0.1236, 0.8049, 0.302], ["O", "2i", 0.1499, 0.2904, 0.388], ["O", "2i", 0.4798, 0.7428, 0.9788]], "relaxed_in": "r²SCAN", "starting_structure": "a calculated one from the Open Quantum Materials Database"}, "ground_state": {"method": "r²SCAN", "program": "our DFT code", "energy_above_hull_meV_per_atom": 20, "magnetic_order": "none"}, "notes_on_the_results": {"notes": ["Charges from +2 to 0 were calculated, in a supercell of 60 atoms whose images lie 9.9 Å apart. There, at one mean-value k-point, away from Γ, VASP relaxed seven defect structures with PBEsol, and then, with r²SCAN, the best at each charge that the defect held. A relaxation stops, often at its first step in the second functional, once it is predicted to gain under 4 meV more in the first or 8 meV in the second, and that gain is counted. One that runs out of steps may have up to 50 meV left. The size correction (after Kumagai and Oba) uses a static permittivity of 12 to 21 by axis. Of three sites it is on the one that is lowest at a charge of +2, by 0.80 and 0.94 eV in PBEsol. Its other charges were started only there, and on another site its levels may differ.", "VASP then ran HSE06 on two of the defect's structures and on the perfect cell, with the atoms held. Those are the states that were stable in r²SCAN or might become so, and the hybrid hasn't tested any other charge. The valence-band top is the perfect cell's highest level, moved by r²SCAN's step from its k-point to the true top, and the gap of 2.3 eV is HSE06's by our DFT code.", "As the Fermi level rises through the gap, the defect's charge goes from +2 to +1, then 0. (+2/+1) lies 0.99 eV above the valence-band top and 1.27 eV below the conduction-band bottom. (+1/0) isn't settled: at a charge of 0, a further electron may well be held like the one before it, but this method can't show by how much. It isn't known whether the defect can turn negative.", "Counting from the valence-band top, the study from r²SCAN's energies, in the same gap, has (+2/+1) at 1.33 eV; (+1/0) not settled. That study's energy at a charge of +1 isn't plain r²SCAN's, whose self-interaction tends to spread a carrier. The trapped electron's energy is taken from its orbital, as calculated in the same structure without that carrier. Not all of that study's levels are settled.", "At a charge of +2, its 4 nearest Y (at first 2.20 to 2.28 Å away) move about 0.3 Å outwards, and its nearest O (at first 2.65 Å away) moves about 0.35 Å inwards. At a charge of +1, with one unpaired electron and 66% of the atoms' spin on one Cu, its 4 nearest Y (at first 2.20 to 2.28 Å away) move about 0.3 Å outwards, and its nearest O (at first 2.65 Å away) moves about 0.3 Å inwards.", "At a charge of +1, HSE06 leaves a force of 0.7 eV/Å, net of any in the perfect cell, on an atom, so that state might gain up to some tenths of an eV by relaxing. With self-interaction taken out, the study in r²SCAN traps an electron 0.93 eV from the conduction-band bottom, at a charge of +1. Methods can differ by half an eV or more on such a carrier, even on one structure."]}, "run_times": {"this_property": ["Our DFT code, r²SCAN single point (10 atoms, 84 k-points): 9 s on 4 vCPUs (AMD EPYC).", "Our DFT code, HSE06 single point with band energies (10 atoms, 128 k-points, bands at 1 k-point): 2.6 min on 16 vCPUs (AMD EPYC).", "Our DFT code, r²SCAN single point with band energies (10 atoms, 144 k-points, bands at 4 k-points): 10 s on 4 vCPUs (AMD EPYC).", "Our DFT code, r²SCAN DFPT Γ-point phonons, permittivity and Born charges with their ground state (10 atoms, 192 k-points, further k-points of its own for the field's response): 38 s on 16 vCPUs (Intel Xeon).", "pydefect, finite-size charge corrections, 18 runs: 2 to 4 s each on 4 vCPUs, summing to 49 s.", "Its runs, timed or not, include those on the perfect crystal, and the semilocal search for the defect's structures."]}}